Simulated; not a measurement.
{"formula": "Ca2CuIn", "space_group": "P4/mmm", "property": "relaxed structure and formation energy", "method": {"name": "r²SCAN", "program": "dft", "known_error": "On alloys and other crystals with few anions or none in our tests, it missed measured formation enthalpies by 0.05 eV per atom and volumes by 1.5% on average. Its competing phases and elements may have used any of our builds. Put on one zero, their energies agreed within 0.13 meV per atom in nine of ten, but about one magnetic run in fifty ended in another state."}, "notes": ["A learned potential took the relaxation's first steps, and DFT finished it. No distortion of lower symmetry was looked for, except any that an order of spins or orbitals brings, so the crystal may be unstable against one.", "The hull is built from a list of measured and predicted phases of these elements, in the same method. Most of those were relaxed by a learned potential and then loosely by DFT, which in a few left the potential's cell as it was.", "In our tests the cohesive energies of 22 transition metals missed by 0.4 eV per atom on average, and a compound carries its elements' errors in proportion.", "The states at the Fermi level are averaged over about 0.1 eV.", "The formation energy is relative to fcc Ca, fcc Cu and tetragonal In.", "Our list of phases has no other structure of this formula, so none was compared."], "values": {"formation_energy_eV_per_atom": -0.272, "energy_above_hull_meV_per_atom": 102, "cohesive_energy_eV_per_atom": 2.89, "band_gap_eV": 0.0, "states_at_fermi_level_per_eV_per_atom": 0.63, "unenhanced_sommerfeld_coefficient_mJ_per_K2_per_mol_of_atoms": 1.48, "density_g_per_cm3": 4.28, "volume_Å3_per_atom": 25.1, "magnetic_order": "none", "dimensions_of_bonding": 3, "is_polar": false, "nearest_neighbours_Å": {"Ca–Cu": 3.08, "Ca–In": 3.34}, "neighbours": {"Ca": "4 Cu at 3.08 Å, 4 In at 3.34 Å and 5 Ca (4 at 3.54 and 1 at 3.57 Å)", "Cu": "8 Ca at 3.08 Å [cube]", "In": "8 Ca at 3.34 Å and 4 In at 3.54 Å"}, "shortest_distances_of_other_pairs_Å": {"Cu–Cu": 3.54}, "lowest_mixture_of_other_formulas": [{"formula": "Ca2In", "space_group": "Pnma", "share_of_atoms": 0.6, "formation_energy_eV_per_atom": -0.468, "structure_is_from": "the Materials Project"}, {"formula": "CaCu5", "space_group": "P6/mmm", "share_of_atoms": 0.3, "formation_energy_eV_per_atom": -0.115, "structure_is_from": "the Materials Project"}, {"formula": "CaIn", "space_group": "I4/mmm", "share_of_atoms": 0.1, "formation_energy_eV_per_atom": -0.586, "structure_is_from": "the Materials Project"}], "energy_above_that_mixture_meV_per_atom": 102}, "structure": {"cell": {"a": 3.542, "c": 8.004}, "sites": [["Ca", "2g", 0, 0, 0.223], ["Cu", "1c", 0.5, 0.5, 0], ["In", "1d", 0.5, 0.5, 0.5]], "relaxed_in": "r²SCAN", "before_relaxation": {"source": "a calculated one from the Alexandria database", "space_group": "P4/mmm", "cell": {"a": 3.532, "c": 8.19}, "sites": [["Ca", "2g", 0, 0, 0.2214], ["Cu", "1c", 0.5, 0.5, 0], ["In", "1d", 0.5, 0.5, 0.5]]}}, "notes_on_the_results": {"notes": ["No moments survive from a start with parallel spins."]}, "run_times": {"relaxation_and_ground_state": ["The learned potential PET-MAD, first guess at the structure, which DFT may not use (4 atoms): 10 s on 4 vCPUs (AMD EPYC).", "r²SCAN single point, 3 runs (4 atoms): from 4 s (294 k-points, light settings) to 6 s (294 k-points, spin-polarised, light settings) on 4 vCPUs (AMD EPYC), summing to 15 s.", "r²SCAN relaxation (4 atoms, 384 k-points, 6 steps): 18 s on 4 vCPUs (AMD EPYC).", "r²SCAN relaxation (4 atoms, 2,250 k-points, 5 steps): 11 s on 16 vCPUs (Intel Xeon).", "r²SCAN single point with band energies (4 atoms, 432 k-points, bands at 214 k-points): 11 s on 4 vCPUs (Intel Xeon).", "Together these used 6.5 vCPU-minutes."]}}